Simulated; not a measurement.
{"formula": "LaRhGe3", "space_group": "I4mm", "property": "electric field gradients and quadrupole couplings", "method": {"name": "r²SCAN", "program": "dft", "known_error": "In our tests on 74 crystals, 83 quadrupole couplings of various elements lay typically 10% from the measured ones, and within 25% four times in five, though small ones can be far off."}, "notes": ["The gradients are for atoms at rest. Vzz is the tensor's principal value of largest size. A coupling is the size of eQVzz/h, for the isotope's tabulated quadrupole moment Q (Stone, IAEA, INDC(NDS)-0833, 2021). A site's number counts its element's sites in the structure's order."], "caution": "Some of these results are doubtful; see the notes after them.", "structure": {"cell": {"a": 4.44, "c": 10.072}, "sites": [["La", "2a", 0, 0, 0], ["Rh", "2a", 0, 0, 0.3404], ["Ge", "2a", 0, 0, 0.5799], ["Ge", "4b", 0, 0.5, 0.238]], "relaxed_in": "r²SCAN", "starting_structure": "a calculated one from the Materials Project"}, "values": {"sites": {"La": {"Vzz_1e21_V_per_m2": 0.82, "asymmetry": 0.0, "Vzz_axis": "along c (towards a neighbouring Rh)", "isotope": "139La", "quadrupole_coupling_size_MHz": 4.09, "highest_NQR_line_MHz": 0.877}, "Rh": {"Vzz_1e21_V_per_m2": -3.66, "asymmetry": 0.0}, "Ge1": {"Vzz_1e21_V_per_m2": -7.92, "asymmetry": 0.0, "isotope": "73Ge", "quadrupole_coupling_size_MHz": 37.5, "highest_NQR_line_MHz": 6.26}, "Ge2": {"Vzz_1e21_V_per_m2": 15.3, "asymmetry": 0.12, "isotope": "73Ge", "quadrupole_coupling_size_MHz": 72.5, "highest_NQR_line_MHz": 12.1}}}, "ground_state": {"method": "r²SCAN", "program": "dft", "energy_above_hull_meV_per_atom": 0, "magnetic_order": "none"}, "notes_on_the_results": {"notes": ["At Rh, Ge1 and Ge2, a coarser mesh of k-points may change the gradient by up to a quarter, or by 0.04 × 10²¹ V/m² where it is small."]}, "run_times": {"this_property": ["r²SCAN single point with electric field gradients, 2 runs (5 atoms): 36 s (2,025 k-points) and 39 s (4,000 k-points) on 4 vCPUs."]}}